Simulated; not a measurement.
{"series": "H replaced by I (1/8 for each (1×1) cell), on H-ended (100) faces of the class: group IV", "what_changes": "the material, and with it the slab's cell and thickness", "about": "These values are gathered from the members' own records, and the series may have further members that aren't given here. A pair of members is compared in the methods that have both. The methods disagree on it if two put it in opposite orders, each by more than any stated margin, and it's otherwise too close to tell if one is within that margin. Signs are counted likewise. A percentage is null where the mean size is within the margin. Agreement between methods doesn't show that they're right.", "quantities": [{"quantity": "the mean energy of H(surface) + HI(g) → I(surface) + H₂(g), in eV", "methods_and_checks": ["r²SCAN+rVV10, on the lowest structures that a search on learned potentials and DFT's relaxations found. A mean or a change counts from the starting surface. RPBE, rev-vdW-DF2 and HSE06 are single points on the r²SCAN+rVV10 structures and lattice, and of those only rev-vdW-DF2 has dispersion. The cell keeps the untreated lattice, so a modified layer can be strained. Energies have no zero-point, thermal or spin–orbit terms, and none is a barrier. Against measurements, r²SCAN+rVV10 overbound atoms on metals by a mean 12% of their bonds (28% for halogens), where RPBE erred by 5%, and its shifts of levels were off by 38%. Both missed our marks. No binding energy was checked on a semiconductor."], "members": [{"member": "Ge(100)-(2×1), with one H on each dimer atom, at 0.8 per nm²", "note": "The added atoms lie on the surface, and break none of its back bonds.", "r²SCAN+rVV10": -1.03, "RPBE": -0.81, "rev-vdW-DF2": -1.05, "HSE06": -0.81}, {"member": "Si(100)-(2×1), with one H on each dimer atom, at 0.8 per nm²", "note": "The added atoms lie on the surface, and break none of its back bonds.", "r²SCAN+rVV10": -0.96, "RPBE": -0.68, "rev-vdW-DF2": -0.96, "HSE06": -0.73}, {"member": "Si₀.₅Ge₀.₅(100)-(2×1), with one H on each dimer atom, at 0.8 per nm²", "note": "The added atoms lie on the surface, and break none of its back bonds.", "r²SCAN+rVV10": -1.01, "RPBE": -0.77, "rev-vdW-DF2": -1.03, "HSE06": -0.79}], "agreement": {"margin": 0.03, "all methods": {"on_each_member's_sign": {"agree": 3, "disagree": 0}, "on_each_pair's_order": {"agree": 2, "disagree": 0, "too_close_to_tell": 1}}, "RPBE against r²SCAN+rVV10": {"on_each_member's_sign": {"agree": 3, "disagree": 0}, "on_each_pair's_order": {"agree": 2, "disagree": 0, "too_close_to_tell": 1}, "mean_difference": 0.247, "mean_absolute_difference_as_percent_of_the_mean_size": 24.7, "mean_absolute_difference_in_changes_between_members_as_percent_of_their_mean_size": 85.7}, "rev-vdW-DF2 against r²SCAN+rVV10": {"on_each_member's_sign": {"agree": 3, "disagree": 0}, "on_each_pair's_order": {"agree": 2, "disagree": 0, "too_close_to_tell": 1}, "mean_difference": -0.0133, "mean_absolute_difference_as_percent_of_the_mean_size": 1.3, "mean_absolute_difference_in_changes_between_members_as_percent_of_their_mean_size": 28.6}, "HSE06 against r²SCAN+rVV10": {"on_each_member's_sign": {"agree": 3, "disagree": 0}, "on_each_pair's_order": {"agree": 2, "disagree": 0, "too_close_to_tell": 1}, "mean_difference": 0.223, "mean_absolute_difference_as_percent_of_the_mean_size": 22.3, "mean_absolute_difference_in_changes_between_members_as_percent_of_their_mean_size": 14.3}}}, {"quantity": "the rise of the vacuum level over the slab's inside, in eV", "methods_and_checks": ["r²SCAN+rVV10, on the lowest structures that a search on learned potentials and DFT's relaxations found. A mean or a change counts from the starting surface. RPBE, rev-vdW-DF2 and HSE06 are single points on the r²SCAN+rVV10 structures and lattice, and of those only rev-vdW-DF2 has dispersion. The cell keeps the untreated lattice, so a modified layer can be strained. Energies have no zero-point, thermal or spin–orbit terms, and none is a barrier. Against measurements, r²SCAN+rVV10 overbound atoms on metals by a mean 12% of their bonds (28% for halogens), where RPBE erred by 5%, and its shifts of levels were off by 38%. Both missed our marks. No binding energy was checked on a semiconductor."], "members": [{"member": "Ge(100)-(2×1), with one H on each dimer atom, at 0.8 per nm²", "r²SCAN+rVV10": 0.27, "RPBE": 0.26, "rev-vdW-DF2": 0.25, "HSE06": 0.29}, {"member": "Si(100)-(2×1), with one H on each dimer atom, at 0.8 per nm²", "r²SCAN+rVV10": 0.19, "RPBE": 0.18, "rev-vdW-DF2": 0.18, "HSE06": 0.21}, {"member": "Si₀.₅Ge₀.₅(100)-(2×1), with one H on each dimer atom, at 0.8 per nm²", "r²SCAN+rVV10": 0.3, "RPBE": 0.28, "rev-vdW-DF2": 0.28, "HSE06": 0.31}], "agreement": {"margin": 0.03, "all methods": {"on_each_member's_sign": {"agree": 3, "disagree": 0}, "on_each_pair's_order": {"agree": 2, "disagree": 0, "too_close_to_tell": 1}}, "RPBE against r²SCAN+rVV10": {"on_each_member's_sign": {"agree": 3, "disagree": 0}, "on_each_pair's_order": {"agree": 2, "disagree": 0, "too_close_to_tell": 1}, "mean_difference": -0.0133, "mean_absolute_difference_as_percent_of_the_mean_size": 5.3, "mean_absolute_difference_in_changes_between_members_as_percent_of_their_mean_size": 9.1}, "rev-vdW-DF2 against r²SCAN+rVV10": {"on_each_member's_sign": {"agree": 3, "disagree": 0}, "on_each_pair's_order": {"agree": 2, "disagree": 0, "too_close_to_tell": 1}, "mean_difference": -0.0167, "mean_absolute_difference_as_percent_of_the_mean_size": 6.6, "mean_absolute_difference_in_changes_between_members_as_percent_of_their_mean_size": 9.1}, "HSE06 against r²SCAN+rVV10": {"on_each_member's_sign": {"agree": 3, "disagree": 0}, "on_each_pair's_order": {"agree": 2, "disagree": 0, "too_close_to_tell": 1}, "mean_difference": 0.0167, "mean_absolute_difference_as_percent_of_the_mean_size": 6.6, "mean_absolute_difference_in_changes_between_members_as_percent_of_their_mean_size": 9.1}}}]}